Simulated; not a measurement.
{"formula": "Y5Ag2Si2", "space_group": "Cmce", "property": "optical response and colour of a metal", "method": {"name": "r²SCAN", "program": "dft", "known_error": "In our tests on 21 metals, its reflectance near 633 nm missed the measured one by 4 percentage points in the median, but by 19 to 28 in copper, TiN and AuAl₂, and in an earlier test by 38 in VN."}, "notes": ["The spectrum is that of independent particles, without local fields or spin–orbit coupling. The free electrons' damping isn't calculated, but taken as 0.1 eV. The transitions between bands are smeared by 0.1 eV, and their lifetimes, which would smooth peaks and dips, are left out.", "A reflectance is a flat surface's at normal incidence, and the colour is that of its mirror reflection in daylight. They and ε are means over polarisations. The film is free-standing and has that mean ε, and the sunlight is AM1.5G. The sphere is far smaller than the wavelength, and a value for a range is a mean over photon energy. The dip is the lowest clear local minimum from 390 to 750 nm, and its place is only rough.", "r²SCAN puts the filled d bands of Ag too high, so any transitions from them begin too low, in a true metal by some tenths of an eV.", "The lowest plasmon is taken as the first energy at which ε₁ rises through zero with an ε₂ under 2, or under 5 if that zero is sharp. The strongest peak of energy loss can lie far higher. Over 8 eV ε₁ often grazes zero, so the plasmon can be many eV wide, and another zero could have counted. Its energy hasn't been tested against measurement."], "values": {"unscreened_plasma_energy_of_free_electrons_eV": 2.33, "least_unscreened_plasma_energy_over_polarisations_eV": 1.51, "polarisation_of_plasmon_and_onset": "along c", "lowest_plasmon_eV": 13.38, "interband_onset_eV": null, "reflectance_percent": {"450 nm": 46, "550 nm": 45, "633 nm": 50, "650 nm": 50}, "permittivity_at_633_nm": {"ε1": -0.75, "ε2": 15}, "dip_in_reflectance": {"wavelength_nm": 740, "reflectance_percent": 46}, "interband_ε2": {"0.5 eV": 63, "0.75 eV": 41, "1 eV": 27, "1.25 eV": 18, "1.5 eV": 14, "2 eV": 14, "3 eV": 9.3, "5 eV": 6.0}, "plasmonic_quality_−ε1/ε2_at_633_nm": 0.05, "colour_CIELAB": {"L*": 73, "a*": 3, "b*": 1, "C*": 3}, "sunlight_absorbed_by_an_opaque_piece_percent": 47, "daylight_through_a_10_nm_film_percent": 35, "width_of_hyperbolic_range_eV": 0.0, "absorption_of_a_small_sphere_in_water_um2_per_um3": {"400 to 700 nm": 21, "700 to 1350 nm": 7.8}, "mean_interband_ε2_from_800_to_2500_nm": 29}, "structure": {"cell": {"a": 15.7, "b": 7.496, "c": 7.505}, "sites": [["Y", "4a", 0, 0, 0], ["Y", "16g", 0.1318, 0.1805, 0.3251], ["Ag", "8d", 0.2122, 0, 0], ["Si", "8f", 0, 0.1188, 0.6202]], "relaxed_in": "r²SCAN", "starting_structure": "a calculated one from the Alexandria database"}, "ground_state": {"method": "r²SCAN", "program": "dft", "energy_above_hull_meV_per_atom": 56, "magnetic_order": "none"}, "notes_on_the_results": {"notes": ["The free electrons' plasma energy is 2.33 eV (1.5 along a, 2.4 along b and 2.9 along c). The plasmon is given for light polarised along c, where the crystal conducts best. That polarisation's ε₁ first rises through zero at 1.72 eV, but with an ε₂ of 13 that is too damped to count as a plasmon. The lowest zero that is sharp, or has little loss, is the plasmon at 13.38 eV.", "For light polarised along c, the ε₂ of the transitions between bands is already over 1 at 0.3 eV, the lowest energy that is looked at, so no onset is given. A clear window, in which it stays under 1 just above the plasmon, is looked for only where the plasmon lies under 5 eV.", "At 633 nm, by axis, ε is 2.7 + 14i along a, −3.5 + 15i along b and −1.5 + 14i along c. Depending on the polarisation, it reflects 45% along a, 54% along b and 50% along c, a contrast of 9 points.", "The absorption of a small sphere of it in water has no strong, clear peak between 0.5 and 5 eV, but rises to 60 μm² per μm³ by 5 eV. The sphere's plasmon needs ε₁ near −3.5 and a small ε₂.", "From 1.78 eV to 3.26 eV, ε₁ is negative for one polarisation and positive for another, and that is the widest of several such stretches. But to count as hyperbolic it has to be larger in size than ε₂ in both, and no such range is 0.05 eV wide. Within that stretch it comes nearest at 1.93 eV, where ε is 3.1 + 15i along a, −3.4 + 16i along b and −1.4 + 14i along c."]}, "run_times": {"this_property": ["r²SCAN single point with independent-particle optics (18 atoms, 144 k-points, 36-point k-mesh for the optics, 275 bands, k·p interpolation between the k-points): 77 s on 16 vCPUs (Intel Xeon)."]}}